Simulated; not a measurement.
{"formula": "Rb2ZnPdF6", "space_group": "Fm-3m", "property": "relaxed structure and formation energy", "method": {"name": "r²SCAN", "program": "dft", "known_error": "On oxides and halides in our tests, it missed measured formation enthalpies by 0.07 eV per atom and volumes by 1% on average. Its competing phases and elements may have used any of our builds. Put on one zero, their energies agreed within 0.13 meV per atom in nine of ten, but about one magnetic run in fifty ended in another state."}, "notes": ["A learned potential took the relaxation's first steps, and DFT finished it. No distortion of lower symmetry was looked for, except any that an order of spins or orbitals brings, so the crystal may be unstable against one.", "The hull is built from a list of measured and predicted phases of these elements, in the same method. Most of those were relaxed by a learned potential and then loosely by DFT, which in a few left the potential's cell as it was.", "In our tests the cohesive energies of 22 transition metals missed by 0.4 eV per atom on average, and a compound carries its elements' errors in proportion.", "The formation energy is relative to bcc Rb, hcp Zn, fcc Pd (ferromagnetic in r²SCAN, unlike the real metal; the moments lower that metal by about 10 meV per Pd atom) and F₂ molecules.", "Our list of phases has no other structure of this formula, so none was compared.", "Its gap is called direct or indirect in the zone of the magnetic cell, which is twice as large as the crystal's primitive cell and folds its bands.", "r²SCAN can choose the wrong magnetic order, or give one to a crystal that really has none."], "caution": "Some of these results are doubtful; see the notes after them.", "structure": {"cell": {"a": 8.419}, "sites": [["Rb", "8c", 0.25, 0.25, 0.25], ["Zn", "4a", 0, 0, 0], ["Pd", "4b", 0.5, 0.5, 0.5], ["F", "24e", 0.2408, 0, 0]], "relaxed_in": "r²SCAN", "before_relaxation": {"source": "a calculated one from the Alexandria database", "space_group": "Fm-3m", "cell": {"a": 8.573}, "sites": [["Rb", "8c", 0.25, 0.25, 0.25], ["Zn", "4a", 0, 0, 0], ["Pd", "4b", 0.5, 0.5, 0.5], ["F", "24e", 0.2412, 0, 0]]}}, "values": {"formation_energy_eV_per_atom": -2.467, "energy_above_hull_meV_per_atom": 13, "cohesive_energy_eV_per_atom": 3.7, "band_gap_eV": 1.57, "gap_is_direct": false, "least_direct_gap_eV": 1.73, "density_g_per_cm3": 5.08, "volume_Å3_per_atom": 14.92, "magnetic_order": "antiferromagnetic", "kind_of_order_is_decided_in_this_method": true, "net_moment_μB_per_formula_unit": 0.0, "dimensions_of_bonding": 3, "is_polar": false, "nearest_neighbours_Å": {"Zn–F": 2.03, "Pd–F": 2.18, "Rb–F": 2.98}, "neighbours": {"Rb": "12 F at 2.98 Å [RbF₁₂ cuboctahedron]", "Zn": "6 F at 2.03 Å [ZnF₆ octahedron]", "Pd": "6 F at 2.18 Å [PdF₆ octahedron]", "F": "1 Zn at 2.03 Å, 1 Pd at 2.18 Å (Zn–F–Pd 180°) and 4 Rb at 2.98 Å"}, "shortest_distances_of_other_pairs_Å": {"Rb–Zn": 3.65, "Rb–Pd": 3.65}, "lowest_mixture_of_other_formulas": [{"formula": "RbPdF3", "space_group": "Pm-3m", "share_of_atoms": 0.5, "formation_energy_eV_per_atom": -2.143, "structure_is_from": "the Materials Project"}, {"formula": "RbZnF3", "space_group": "Pm-3m", "share_of_atoms": 0.5, "formation_energy_eV_per_atom": -2.817, "structure_is_by_analogy": true}], "energy_above_that_mixture_meV_per_atom": 13}, "notes_on_the_results": {"notes": ["Through its 6 F, Zn shares corners with 6 Pd. Through its 6 F, Pd shares corners with 6 Zn. That count leaves out Rb.", "Without a U, the gap in r²SCAN of a compound with moments on an open d shell can be several times too narrow."]}, "run_times": {"relaxation_and_ground_state": ["The learned potential PET-MAD, first guess at the structure, which DFT may not use (10 atoms): 15 s on 4 vCPUs (AMD EPYC).", "r²SCAN single point, 8 runs: from 8 s (10 atoms, 4×4×4 k-mesh, spin-polarised) to 20 s (20 atoms, 32 k-points, spin-polarised, light settings) on 4 vCPUs (Intel Xeon), summing to 2.0 min.", "r²SCAN single point (20 atoms, 216 k-points, spin-polarised): 16 s on 16 vCPUs (Intel Xeon).", "r²SCAN relaxation (10 atoms, 4×4×4 k-mesh, spin-polarised, 5 steps): 14 s on 4 vCPUs (Intel Xeon).", "r²SCAN single point with band energies, 2 runs (20 atoms, 216 k-points, spin-polarised): 26 s (bands at 38 k-points) and 29 s (bands at 66 k-points) on 16 vCPUs (Intel Xeon).", "Together these used 29 vCPU-minutes."]}}